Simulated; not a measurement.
{"title": "Diffusion of Pt through Ti₂AlC, by Al vacancies", "series": ["Guests in Ti₂AlC, on the Al site", "Pt in conducting carbides, on a metal's site"], "method": "Plane-wave PAW DFT in our DFT code, in a neutral periodic cell of the ideal crystal, of fixed size, at 0 K, with no zero-point energy or spin–orbit coupling. The learned potential PET-OMat-S 1.0 proposed starting structures, and gives none of the values. r²SCAN relaxed them with quicker settings: a 2×2×2 k-mesh, a smearing of 0.2 eV, coarser grids, larger cores for a host's late metals, and plane waves that fade out around 390 eV. r²SCAN's energies are single points at those structures, on a 6×6×5 mesh (interpolated from a coarser one) with that cutoff at 570 eV and a search for lower electronic and magnetic states, and are extrapolated from a smearing of 0.1 eV to none. PBEsol, RPBE and optB86b-vdW gave single points on the coarse mesh, with spin only where r²SCAN has moments and with those structures stretched to each one's own lattice, and take r²SCAN's correction for the mesh.", "search": "The potential found 9 forms and tried 37 paths between them. r²SCAN then made 5 relaxations, screened the saddles that could matter by single points, and made 6 climbing-image elastic bands, from bent starts. No saddle's vibrations were calculated. The search allows one vacancy, within 6.1 Å of the guest, and at most one host atom on a wrong site, so it leaves out clusters of vacancies. This is diffusion through the perfect lattice, while in a real film grain boundaries are often much faster.", "definitions": "The migration barrier is the highest saddle of the lowest path found on which the guest can travel without end, over the defect's lowest form. The pair has to travel as a whole, so the vacancy must also get round the guest, or leave it and come back. A binding energy is positive where the two attract. The activation energies are the highest saddle over the lone guest on its site, with and without the cost of making the vacancy, and hold at low temperature while few guests are paired. But where a vacancy costs less than the binding energy, most guests on these sites are paired in equilibrium, so the one with equilibrium vacancies counts from the pair, and equals the migration barrier. Clusters aren't allowed for. A guest that prefers another sort of site has to pay that difference too. A removed host atom joins its own pure element (hexagonal close-packed Ti; face-centred cubic Al; diamond), so energies for different sites aren't for one equilibrium. A relaxation volume is by how much the defect would swell the crystal at a fixed shape (which the bulk modulus also assumes), and directions are on the conventional cell's three axes.", "known_errors": "Against measurements, the main method's activation energies with equilibrium vacancies, taken at a pure element's chemical potential or midway between the two and not at these records' narrower limits, were 51% off on average (2.25 eV, and at worst 101% too high, for Mo in MoSi₂) for 10 cases in TiC, ZrC, NbC, NiAl, MoSi₂, TiSi₂, CoSi₂ and TiN, and 9 were too high. That misses our mark for the values. The other functionals erred alike. The cell's size and the search's limits explain a part. The rest, which wasn't tested, is probably that real samples are off stoichiometry, and diffuse by clusters of defects or along boundaries. So diffusion in a real film may be many decades faster. The barrier wasn't checked apart from the other terms. In tests, a final mesh 1.6 times as dense moved 9 barriers by 0.01 eV on average (0.4% of their size, and 0.03 eV at most), and 21 vacancies' formation energies by 0.03 eV on average (1.4% of their size, and 0.13 eV at most). Cells of twice the size moved 14 barriers by 0.09 eV on average (3.0% of their size, and 0.39 eV at most), and 12 vacancies' formation energies by 0.07 eV on average (2.3% of their size, and 0.29 eV at most). VASP in our DFT code's place moved 7 barriers by 0.01 eV on average (0.3% of their size, and 0.02 eV at most), and 4 vacancies' formation energies by 0.01 eV on average (0.3% of their size, and 0.02 eV at most). The search can miss a lower path or form. Of 53 routes that a test searched again, twice as hard and with other potentials, 4 ended with a saddle or a resting form over 0.1 eV lower, and 2 with one that much higher, by up to 23% of the barrier. Binding energies are less sure in proportion. The denser mesh moved 7 of them by 0.03 eV on average (9% of their size, and 0.06 eV at most), and the larger cells moved 10 by 0.04 eV (10%, and 0.14 eV at most).", "host": {"name": "Ti₂AlC", "structure": "layered MAX phase", "space_group": "P6_3/mmc (194)", "r²SCAN lattice constants, Å": [3.055, 3.055, 13.717], "r²SCAN bulk modulus, GPa": 147, "supercell": "128 sites, at least 12.22 Å from their images", "formation energy, eV per atom": {"r²SCAN": -0.83, "PBEsol": -0.77, "RPBE": -0.74, "optB86b-vdW": -0.77}, "r²SCAN mean Bader charges, e": {"Ti": 1.45, "Al": -0.82, "C": -2.07}}, "values": {"migration barrier, eV": {"r²SCAN": 0.91, "PBEsol": 0.92, "RPBE": 0.86, "optB86b-vdW": 0.87}, "vacancy's formation energy, eV": {"against pure Al": {"r²SCAN": 3.05, "PBEsol": 3.01, "RPBE": 2.76, "optB86b-vdW": 3.0}}, "activation energy with equilibrium vacancies, eV": {"against pure Al": {"r²SCAN": 3.71, "PBEsol": 3.71, "RPBE": 3.4, "optB86b-vdW": 3.66}}, "binding energy of the lowest pair, eV": {"r²SCAN": 0.25, "PBEsol": 0.23, "RPBE": 0.22, "optB86b-vdW": 0.21}, "activation energy at a fixed concentration of vacancies, eV": {"r²SCAN": 0.67, "PBEsol": 0.7, "RPBE": 0.64, "optB86b-vdW": 0.66}, "r²SCAN binding energy of a pair 5.29 Å apart, partly with the quicker settings, eV": 0.13, "the path's highest hop that moves the guest": {"in which": "the guest moves 3.37 Å", "its top over the lowest pair, eV": {"r²SCAN": 0.28, "PBEsol": 0.29, "RPBE": 0.23, "optB86b-vdW": 0.23}}, "directions": "That barrier is for travel within the (0 0 1) plane or any equivalent. No way in all three dimensions was established. A vacancy that goes further than 6.1 Å from the guest wasn't tried, and might open more directions at that barrier.", "agreement": "r²SCAN, PBEsol, RPBE and optB86b-vdW put the migration barrier from 0.86 to 0.92 eV, a spread of 7% of r²SCAN's value."}, "rates": {"about": "Each is log₁₀ of a rate in s⁻¹, as ν exp(−E/kT) with that functional's energy. ν is 3.8 THz, the frequency in a sine-shaped well of the limiting hop's r²SCAN height, length and mass. That leaves out the entropy and the number of equivalent hops, which can add two or more decades, and an error of 0.1 eV is 0.75 decades at 400 °C.", "one pair's passages over the highest saddle": {"100 °C": {"r²SCAN": 0.3, "PBEsol": 0.1, "RPBE": 1.0, "optB86b-vdW": 0.8}, "400 °C": {"r²SCAN": 5.8, "PBEsol": 5.7, "RPBE": 6.2, "optB86b-vdW": 6.0}, "800 °C": {"r²SCAN": 8.3, "PBEsol": 8.2, "RPBE": 8.6, "optB86b-vdW": 8.5}}}, "the lowest form, in r²SCAN": {"form": "The guest is on a site of Al, 0.17 Å from its centre. Empty site: Al (3.2 Å from the guest).", "guest's nearest atoms' distances, Å": {"Ti": [2.81, 2.82, 2.84, 2.84, 2.89, 2.89], "Al": [2.86, 2.88, 2.95, 3.01, 3.25]}, "guest's Bader charge, e": -2.38, "guest's Bader volume, Å³": 31.6, "guest's moment, μB": 0.0, "relaxation volume, Å³": -3.3, "atoms around the guest (x y z from it, Å)": "Ti 0.12 1.64 2.28; Ti 0.12 1.64 -2.28; Ti -1.39 -0.97 2.27; Ti -1.39 -0.97 -2.27; Al -1.40 2.49 0.00; Al -2.88 -0.08 0.00; Ti 1.61 -0.92 2.22; Ti 1.61 -0.91 -2.22; Al 1.65 2.45 0.00; Al -1.35 -2.69 0.00; Al 3.25 0.00 0.00"}, "the highest saddle, in r²SCAN": {"on a hop in which": "an atom of Al moves 3.31 Å", "that atom's nearest atoms' distances, Å": {"Al": [2.59], "Pt": [2.59], "Ti": [2.67, 2.67, 3.06, 3.06, 3.07, 3.07]}, "guest's nearest atoms' distances, Å": {"Al": [2.52, 2.59, 3.14], "Ti": [2.74, 2.74, 2.79, 2.79]}, "guest's moment, μB": 0.0, "relaxation volume, Å³": 0.1, "atoms around the guest (x y z from it, Å)": "Al 0.77 2.40 0.00; Al 1.83 -1.84 0.00; Ti 0.73 -1.20 -2.35; Ti 0.73 -1.20 2.35; Ti -0.76 1.40 -2.29; Ti -0.76 1.40 2.29; Al -2.27 2.17 0.00; Ti -2.28 -1.22 -2.24; Ti -2.28 -1.22 2.24; Ti 2.25 1.39 -2.26; Ti 2.26 1.39 2.26"}, "path": {"about": "Energies here are r²SCAN's with the quicker settings, over form A, which is the lowest with the final ones. These hops can be repeated without end, and each round advances the guest by 2.65 Å along [2 1 0] on average.", "forms": {"A": {"energy, eV": 0.0, "form": "The guest is on a site of Al, 0.17 Å from its centre. Empty site: Al (3.2 Å from the guest)."}}, "hops": [{"from": "A", "to": "A", "in which": "an atom of Al moves 2.95 Å", "top, eV": 0.39}, {"from": "A", "to": "A", "in which": "the guest moves 3.37 Å", "top, eV": 0.26}, {"from": "A", "to": "A", "in which": "an atom of Al moves 3.31 Å", "top, eV": 0.88}]}, "run_times": ["r²SCAN relaxation of the perfect supercell, in our DFT code (128 atoms): 74 s on 16 vCPUs (AMD EPYC).", "r²SCAN single points at the full cutoff, on the fine mesh with a search for lower electronic states, and on the coarse mesh, in our DFT code, 7 runs (127 to 128 atoms): 46 to 108 s each on one H100.", "single points in PBEsol, RPBE, optB86b-vdW, in our DFT code, 4 runs (127 to 128 atoms): 13 to 60 s each on one H100.", "relaxations of a reference crystal or molecule in each functional, in our DFT code, 10 runs (1 to 8 atoms): 6 to 54 s each on 8 vCPUs (AMD EPYC).", "a search for forms and paths with the learned potential PET-OMat-S 1.0, which only proposes structures (127 atoms): 584 s on 8 vCPUs (AMD EPYC).", "a stretch of the search for the lowest path, which is many r²SCAN relaxations and elastic bands, in our DFT code (127 atoms): 165 s on one H100.", "a search for single sites' forms with the learned potential PET-OMat-S 1.0, which only proposes structures, 2 runs (127 to 128 atoms): 90 to 171 s each on 4 vCPUs (Intel Xeon).", "r²SCAN relaxations of one site, in our DFT code, 2 runs (127 to 128 atoms): 78 to 98 s each on 8 vCPUs (AMD EPYC)."]}